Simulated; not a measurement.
{"formula": "Ni2FeTe2", "space_group": "P2_1/m", "property": "magnetocrystalline anisotropy and orbital moments", "method": {"name": "r²SCAN with spin–orbit coupling, in the projected form, by second variation, summed by tetrahedra", "program": "dft", "known_error": "On 20 ferromagnetic metals in our tests, given their measured structures and orders, it had the measured easy direction for 16 and the anisotropy constant within a factor of two for 10, but another order can reverse its sign. r²SCAN has no unique form for spins that can tilt. On 60 random magnets with small cells, in the DFT code but with smearing, older PAW data and coarser k-meshes, the spin–orbit part in its multicollinear form, which we trust less, differed from the projected form's by a median of 21%, and had the other sign for 6. In the projected form, second variation came within 10% of self-consistent runs for 56 of the 58 of those that had both."}, "notes": ["These values belong to the calculated collinear order, which may well not be the real one, and another order would have others.", "The anisotropy field is 2K/M, the magnetic hardness is √(K/μ₀M²), and the bound on the energy product is for a coercivity as large as that field.", "The anisotropy is for 0 K, and includes the dipolar energy. We haven't tested the orbital moments against measurements.", "An element's sites are numbered as they come in the structure.", "The remaining notes are on the crystal's structure and ground state.", "r²SCAN can give a metal moments that are too large, or that the real one lacks, and can choose the wrong order."], "caution": "The crystal's structure or ground state is in some doubt; see the notes after the results.", "structure": {"cell": {"a": 6.451, "b": 3.781, "c": 7.441, "beta": 90.03}, "sites": [["Ni", "2e", 0.008, 0.25, 0.1356], ["Ni", "2e", 0.711, 0.25, 0.3689], ["Fe", "2e", 0.9918, 0.25, 0.6167], ["Te", "2e", 0.2612, 0.25, 0.8798], ["Te", "2e", 0.3039, 0.25, 0.3726]], "relaxed_in": "r²SCAN", "starting_structure": "a calculated one, made by putting other elements into a structure from the Materials Project or the Crystallography Open Database and relaxing it with the learned potential PET-OMat"}, "values": {"anisotropy_constant_MJ_per_m3": 0.97, "anisotropy_energy_meV_per_magnetic_atom": 0.55, "easy_axis": "[1 0 −0.05]", "hard_axis": "b", "direction_is_clear_of_the_k_point_error": true, "anisotropy_field_T": 6.4, "magnetic_hardness_parameter": 2.89, "bound_on_the_energy_product_kJ_per_m3": 29, "spin_magnetisation_T": 0.38, "orbital_moments_μB": {"spins along [1 0 −0.05]": {"Ni1": 0.027, "Ni2": 0.025, "Fe": 0.069}, "spins along [0.07 0 1]": {"Ni1": 0.02, "Ni2": 0.011, "Fe": 0.066}}}, "ground_state": {"method": "r²SCAN", "program": "dft", "energy_above_hull_meV_per_atom": 63, "magnetic_order": "ferromagnetic", "kind_of_order_is_decided_in_this_method": false}, "notes_on_the_results": {"notes": ["Spin–orbit coupling is added to the collinear state by second variation. In r²SCAN the spin moments within atomic spheres are Ni1 0.28, Ni2 −0.24, Fe 2.94 μB.", "The easiest direction is [1 0 −0.05]. Spins along [0.07 0 1] cost 0.55 meV per magnetic atom more, and along b, the hardest, 0.72. The barrier between the first two is K = 0.97 MJ/m³, to within about 0.03 from the k-points and how they are summed.", "In meV per magnetic atom, the energy along [0.07 0 1] less that along [1 0 −0.05] is made of +0.58 from spin–orbit coupling in second variation with smearing, +0.02 from removing the smearing and −0.05 from the dipolar fields between the atoms (without a sample's shape). Half the change in each element's spin–orbit energy is Ni −0.13, Fe −0.04, Te +0.74. That splits what two elements cause together equally between them, and would add up to the first part if second order were exact.", "Orbital moments are means over a site's atoms, projected on orthogonalised (Löwdin) atomic orbitals, in second variation, and positive where parallel to the atom's spin.", "The dipolar part is summed over the spin density of the run without spin–orbit coupling. It leaves out each atom's field on itself, taking an atom to be all the points that lie nearest to it.", "In its projected form, r²SCAN sees the spin density only along the direction that is being tested, so a tilt of the spins away from that direction has no exchange field.", "The finest k-mesh has 5,832 points. The directions' energies are summed on it by tetrahedra, which have no smearing but converge more slowly with the k-mesh. The density, the spin and orbital moments and the elements' shares have a Gaussian smearing of 0.1 eV. The PAW data and the cutoff, of 561 eV, are the defaults of the DFT code.", "The remaining notes are on the crystal's structure and ground state.", "The magnetic order is undecided, since the lowest states are too close to rank with confidence."]}, "run_times": {"this_property": ["r²SCAN single point (10 atoms, 216 k-points, spin-polarised): 34 s on 8 vCPUs (Intel Xeon).", "NumPy and SciPy, dipolar sum over the spin density: 5 s on 8 vCPUs (Intel Xeon).", "r²SCAN single point with force-theorem magnetic anisotropy, continued from the converged state, 2 runs (10 atoms, 216 k-points, spin-polarised): 4.2 min (1,728-point k-mesh for the non-self-consistent bands) and 9.1 min (5,832-point k-mesh for the non-self-consistent bands) on 8 vCPUs (Intel Xeon).", "Together these used 1.9 vCPU-hours."]}}